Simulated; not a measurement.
{"formula": "LiSbTeO6", "space_group": "P-31c", "property": "effective masses", "method": {"name": "r²SCAN without spin–orbit coupling or phonons, as the bare bands' conductivity masses, averaged over each edge's carriers at 300 K", "program": "The DFT code and BoltzTraP2 26.3.1", "known_error": "We have no test on bands as narrow as its holes', whose masses depend strongly on the functional, and whose real carriers often hop as small polarons, while in our tests the electrons' masses of 12 semiconductors were 8% off HSE06's."}, "notes": ["A carrier's mass is the harmonic mean over directions.", "The distance to the next band is the least at one k-point, among the states within 0.1 eV of the edge.", "Coordinates of k are in the reciprocal axes of the conventional cell.", "The remaining notes are on the crystal's structure and ground state.", "The gap in r²SCAN is typically 20 to 30% too narrow, by our tests."], "values": {"electron_mass_mₑ": 0.45, "electron_masses_by_direction_mₑ": {"in the ab plane": 0.4, "along c": 0.64}, "electron_density_of_states_mass_mₑ": 0.45, "effective_density_of_conduction_states_at_300_K_per_cm3": 7.7e+18, "conduction_bottom_at": "Γ", "distance_to_the_next_conduction_band_eV": 0.79, "hole_mass_mₑ": 4.1, "hole_masses_by_direction_mₑ": {"in the ab plane": 9.1, "along c": 1.9}, "hole_density_of_states_mass_mₑ": 7.4, "effective_density_of_valence_states_at_300_K_per_cm3": 5.1e+20, "valence_top_at": "near k = (0.66, −0.33, 0.41)", "distance_to_the_next_valence_band_eV": 0.0}, "structure": {"cell": {"a": 5.179, "c": 9.464}, "sites": [["Li", "2b", 0, 0, 0], ["Sb", "2c", "1/3", "2/3", 0.25], ["Te", "2d", "2/3", "1/3", 0.25], ["O", "12i", 0.0086, 0.3693, 0.637]], "relaxed_in": "r²SCAN", "starting_structure": "a calculated one from the Alexandria database"}, "ground_state": {"method": "r²SCAN", "program": "dft", "energy_above_hull_meV_per_atom": 0, "magnetic_order": "none"}, "run_times": {"this_property": ["r²SCAN single point with band energies, 2 runs (18 atoms, 48 k-points): 8 s (bands at 1 k-point) and 23 s (bands at 40 k-points) on 4 vCPUs (Intel Xeon).", "r²SCAN single point with band energies, 4 runs (18 atoms, 48 k-points): from 6 s (bands at 68 k-points) to 22 s (bands at 320 k-points) on 16 vCPUs (AMD EPYC), summing to 55 s.", "BoltzTraP2, band interpolation and Boltzmann transport (18 atoms, 7 bands, 294 irreducible k-points): 10 s on 4 vCPUs (AMD EPYC).", "Together these used 17 vCPU-minutes."]}}